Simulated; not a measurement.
{"formula": "Sr2AlSbO6", "space_group": "Fm-3m", "property": "spin–orbit splittings at the band edges", "method": {"name": "r²SCAN with spin–orbit coupling", "program": "dft", "known_error": "In our tests on 11 semiconductors with no atom heavier than tellurium, r²SCAN's split-off energies were typically 5% under the measured ones (in Carrier and Wei, arXiv:cond-mat/0403409), while its gaps are usually too narrow, and its spin splittings have had only one test against measurement (Sakano et al., arXiv:1205.3005)."}, "notes": ["The bands, and so the gap, were made self-consistent with spin–orbit coupling, with no atom moved.", "The crystal has an inversion, which with time reversal keeps every level twofold, so no band's spins are split.", "The remaining notes are on the crystal's structure and ground state.", "The gap in r²SCAN is typically 20 to 30% too narrow, by our tests."], "values": {"r²SCAN_gap_without_the_coupling_eV": 3.14, "r²SCAN_gap_with_the_coupling_eV": 3.14, "valence_top_at": "Γ", "conduction_bottom_at": "Γ", "valence_split_off_energy_eV": 0.019, "valence_spin_splitting_meV": 0, "valence_spin_splitting_coefficient_α_eV_Å": 0, "conduction_spin_splitting_meV": 0, "conduction_spin_splitting_coefficient_α_eV_Å": 0}, "structure": {"cell": {"a": 7.771}, "sites": [["Sr", "8c", 0.25, 0.25, 0.25], ["Al", "4a", 0, 0, 0], ["Sb", "4b", 0.5, 0.5, 0.5], ["O", "24e", 0.2464, 0, 0]], "relaxed_in": "r²SCAN", "starting_structure": "a calculated one from the Open Quantum Materials Database"}, "ground_state": {"method": "r²SCAN", "program": "dft", "energy_above_hull_meV_per_atom": 0, "magnetic_order": "none"}, "notes_on_the_results": {"notes": ["Without the coupling, the valence edge at Γ is a threefold level. With it, the edge there is fourfold, counting spins, and a twofold level lies 19 meV lower, which is the split-off energy.", "Without the coupling, the conduction edge isn't a threefold level that lies clear of the other bands, so it gets no split-off energy."]}, "run_times": {"this_property": ["r²SCAN+SOC single point with band energies (10 atoms, 5×5×5 k-mesh, with a search for the band edges): 9 s on 16 vCPUs (AMD EPYC)."]}}